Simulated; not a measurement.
{"formula": "Ag2MgCr2O8", "space_group": "Amm2", "property": "phonon spectrum", "method": {"name": "harmonic phonons by finite displacements in r²SCAN", "program": "The DFT code for the forces and phonopy 4.13 for the dynamical matrices, with our own scripts for the force constants, their interpolation and the sums", "known_error": "In our tests of r²SCAN on insulators without moments, the highest optical frequency at Γ, without any longitudinal shift, was typically 1.3% from the measured one (91 crystals) and the entropy at 298 K 1.2% (62), with nine in ten within about 6 and 4%, but one soft polar mode was 30% too low. Those tests had phonopy's usual interpolation, and not this one, which hasn't been tested against measurement. It's least sure for the softest sound waves, which it can make too stiff or too soft, and so for the displacements, above all in layers, chains or molecules."}, "notes": ["The force constants are from frozen waves at 6 distinct wavevectors, on a superlattice that is at least 10 Å across. One further wave was calculated apart, and the interpolation doesn't use it.", "The LO–TO splitting is from Born charges and ε∞ found by perturbation theory with r²SCAN.", "The optical frequencies at Γ are without the shift of the longitudinal modes.", "The sums over the modes are given whether or not the crystal survives to each temperature, and leave out anharmonicity and thermal expansion.", "An instability between the calculated wavevectors could be missed, as could a weak one to a uniform strain.", "The Debye temperature is that of a Debye spectrum with the same mean frequency, and can lie far from the usual one, which rests on the sound waves.", "Wavevectors q are in the reciprocal axes of the conventional cell.", "The remaining notes are on the crystal's structure and ground state.", "The gap in r²SCAN is typically 20 to 30% too narrow, by our tests."], "values": {"has_imaginary_modes": false, "highest_frequency_cm-1": 987, "optical_frequencies_at_gamma_cm-1": [52, 61, 72, 86, 89, 93, 103, 117, 120, 127, 153, 160, 165, 214, 221, 270, 319, 322, 346, 349, 370, 377, 382, 400, 405, 454, 495, 520, 781, 799, 811, 813, 923, 926, 947, 962], "highest_longitudinal_frequency_at_gamma_cm-1": 985, "frequencies_at_zone_boundary_cm-1": {"q = (0, 1/2, 1/2)": [40, 52, 56, 65, 68, 68, 75, 95, 102, 103, 118, 122, 142, 160, 161, 164, 192, 218, 267, 321, 329, 349, 351, 368, 369, 380, 402, 417, 459, 492, 519, 790, 802, 814, 828, 923, 940, 966, 970], "q = (1/2, 0, 1)": [40, 47, 54, 58, 75, 82, 91, 95, 99, 113, 121, 122, 131, 145, 168, 179, 186, 247, 285, 292, 325, 349, 350, 366, 371, 389, 392, 401, 458, 470, 543, 794, 800, 822, 847, 928, 940, 968, 980], "q = (0, 0, 1)": [40, 42, 60, 68, 69, 72, 75, 86, 92, 98, 99, 135, 143, 145, 155, 167, 173, 217, 246, 308, 325, 347, 365, 367, 379, 389, 402, 418, 470, 494, 519, 792, 813, 818, 824, 930, 944, 971, 976], "q = (1/2, 0, 0)": [42, 42, 46, 47, 63, 73, 76, 82, 95, 105, 128, 133, 153, 160, 179, 179, 210, 269, 285, 291, 317, 336, 357, 365, 370, 378, 393, 402, 441, 466, 555, 782, 792, 807, 867, 922, 924, 945, 987], "q = (1/2, 1/2, 1/2)": [47, 53, 60, 66, 66, 80, 90, 97, 106, 115, 118, 136, 141, 157, 164, 178, 202, 265, 278, 301, 326, 347, 352, 367, 373, 380, 387, 399, 456, 458, 546, 790, 794, 808, 858, 922, 936, 953, 984]}, "dispersion_cm-1": {"(ζ, 0, 0)": {"ζ = 0": [0, 0, 0, 56, 61, 72, 87, 91, 97, 103, 117, 120, 127, 153, 160, 165, 215, 229, 270, 319, 322, 346, 349, 371, 377, 382, 401, 405, 454, 495, 534, 781, 799, 813, 852, 923, 926, 947, 985], "ζ = 1/4*": [21, 22, 44, 58, 64, 68, 87, 91, 98, 100, 127, 133, 138, 153, 162, 173, 213, 242, 270, 314, 319, 341, 353, 366, 378, 385, 395, 403, 451, 472, 548, 782, 796, 809, 860, 922, 925, 946, 986], "ζ = 1/2": [42, 42, 46, 47, 63, 73, 76, 82, 95, 105, 128, 133, 153, 160, 179, 179, 210, 269, 285, 291, 317, 336, 357, 365, 370, 378, 393, 402, 441, 466, 555, 782, 792, 807, 867, 922, 924, 945, 987]}, "(0, ζ, 0)": {"ζ = 0": [0, 0, 0, 52, 72, 80, 89, 90, 93, 103, 120, 124, 127, 156, 160, 165, 214, 221, 275, 319, 322, 346, 349, 370, 377, 382, 400, 405, 454, 495, 520, 799, 802, 811, 813, 926, 947, 953, 962], "ζ = 1/2*": [34, 45, 54, 59, 60, 78, 84, 89, 100, 103, 125, 127, 144, 160, 163, 170, 194, 210, 264, 318, 322, 351, 353, 368, 373, 380, 404, 412, 459, 493, 520, 790, 814, 814, 819, 926, 939, 966, 966], "ζ = 1": [40, 42, 60, 68, 69, 72, 75, 86, 92, 98, 99, 135, 143, 145, 155, 167, 173, 217, 246, 308, 325, 347, 365, 367, 379, 389, 402, 418, 470, 494, 519, 792, 813, 818, 824, 930, 944, 971, 976]}, "(0, 0, ζ)": {"ζ = 0": [0, 0, 0, 52, 61, 72, 87, 89, 93, 103, 117, 120, 130, 153, 163, 165, 214, 221, 270, 322, 326, 346, 349, 370, 377, 384, 400, 406, 460, 500, 520, 781, 799, 811, 830, 923, 929, 962, 976], "ζ = 1/2*": [25, 28, 60, 71, 71, 77, 79, 87, 98, 100, 100, 112, 126, 155, 166, 170, 186, 218, 260, 314, 333, 347, 358, 370, 372, 386, 401, 415, 466, 496, 519, 786, 804, 814, 829, 927, 937, 967, 975], "ζ = 1": [40, 42, 60, 68, 69, 72, 75, 86, 92, 98, 99, 135, 143, 145, 155, 167, 173, 217, 246, 308, 325, 347, 365, 367, 379, 389, 402, 418, 470, 494, 519, 792, 813, 818, 824, 930, 944, 971, 976]}}, "density_of_states": {"bin_width_cm-1": 50, "percent_of_modes": [4, 18, 11, 9, 3, 3, 7, 12, 3, 5, 2, 0, 0, 0, 0, 4, 5, 1, 5, 5]}, "mean_frequency_cm-1": 361, "mean_frequency_by_element_cm-1": {"Ag": 90, "Mg": 293, "Cr": 429, "O": 420}, "debye_temperature_of_the_mean_frequency_K": 693, "widest_gap_cm-1": 226, "branch_groups": [{"branches": 28, "range_cm-1": [0, 418], "kinetic_energy_percent": {"O": 57, "Ag": 21, "Cr": 14}}, {"branches": 2, "range_cm-1": [441, 500], "kinetic_energy_percent": {"O": 77, "Mg": 17}}, {"branches": 1, "range_cm-1": [519, 555], "kinetic_energy_percent": {"O": 51, "Mg": 45}}, {"branches": 4, "range_cm-1": [781, 867], "kinetic_energy_percent": {"O": 78, "Cr": 22}}, {"branches": 4, "range_cm-1": [922, 987], "kinetic_energy_percent": {"O": 72, "Cr": 28}}], "zero_point_energy_meV_per_atom": 67.1, "vibrational_free_energy_meV_per_atom": {"50 K": 67, "100 K": 63, "200 K": 49, "298 K": 27, "600 K": -76, "1000 K": -266}, "vibrational_entropy_J_per_K_mol_atoms": {"50 K": 3.5, "100 K": 9.0, "200 K": 18.0, "298 K": 24.9, "600 K": 39.6, "1000 K": 51.6}, "isochoric_heat_capacity_J_per_K_mol_atoms": {"50 K": 5.7, "100 K": 10.3, "200 K": 15.8, "298 K": 18.8, "600 K": 22.7, "1000 K": 24.1}, "isochoric_specific_heat_at_298_K_J_per_g_K": 0.518, "mean_on_site_force_constant_N_per_m": {"Ag": 66, "Mg": 162, "Cr": 931, "O": 247}, "rms_displacement_along_one_axis_at_298_K_Å": {"Ag": 0.13, "Mg": 0.141, "Cr": 0.116, "O": 0.15}, "rms_displacement_along_one_axis_at_0_K_Å": {"Ag": 0.047, "Mg": 0.063, "Cr": 0.045, "O": 0.07}, "rms_displacement_by_axis_at_298_K_Å": {"Ag": {"a": 0.138, "b": 0.131, "c": 0.121}, "Mg": {"a": 0.103, "b": 0.19, "c": 0.113}, "Cr": {"a": 0.126, "b": 0.115, "c": 0.106}, "O": {"a": 0.151, "b": 0.159, "c": 0.138}}}, "structure": {"cell": {"a": 6.392, "b": 6.246, "c": 8.988}, "sites": [["Ag", "4c", 0.2611, 0, 0], ["Mg", "2a", 0, 0, 0.3453], ["Cr", "2a", 0, 0, 0.6438], ["Cr", "2b", 0.5, 0, 0.362], ["O", "4c", 0.2042, 0, 0.7488], ["O", "4c", 0.2786, 0, 0.2579], ["O", "4d", 0, 0.2089, 0.5233], ["O", "4e", 0.5, 0.2099, 0.4674]], "relaxed_in": "r²SCAN", "starting_structure": "a calculated one from the Materials Project"}, "ground_state": {"method": "r²SCAN", "program": "dft", "energy_above_hull_meV_per_atom": 91, "magnetic_order": "none"}, "notes_on_the_results": {"notes": ["For the interpolation, each force constant, apart from the dipoles' part, which is summed by Ewald's method, is shared among its pair's periodic images, with weights that fall as the seventh power of their distance, and the shares are then adjusted to meet Born and Huang's conditions of rotational invariance and zero stress. That leaves the modes at the superlattice's own wavevectors as they were calculated.", "Calculated apart, the lowest mode is 20 cm⁻¹ at q = (0, 1/4, 0), where the interpolation gives 17.", "The zone's boundary is listed only where a wave doubles the cell. The softest mode there has 51% of its kinetic energy on O and 40% on Cr, and moves the atoms mostly along a. O moves furthest.", "The dispersion's lines are in the reciprocal axes of the conventional cell, and run from Γ up to the wave that doubles the primitive cell. A point with * is interpolated, which is least sure for the lowest branches, and can make a real mode imaginary, or an imaginary one real. At ζ = 0 the longitudinal modes have their shift for that direction."]}, "run_times": {"this_property": ["r²SCAN single point, 27 runs (13 atoms, 128 k-points): 34 to 49 s each on 4 vCPUs (Intel Xeon), summing to 20 min.", "r²SCAN single point, 93 runs: from 10 s (26 atoms, 64 k-points) to 4.5 min (104 atoms, 16 k-points) on 16 vCPUs, summing to 57 min.", "r²SCAN DFPT permittivity and Born charges with their ground state (13 atoms, 128 k-points, further k-points of its own for the field's response): 24 s on 16 vCPUs (Intel Xeon).", "phonopy, phonon spectrum and thermal properties from given force constants (13 atoms): 4 s on 4 vCPUs (AMD EPYC).", "phonopy, phonon spectrum and thermal properties from given force constants (13 atoms): 11 s on 1 vCPU (Intel Xeon).", "phonopy, phonon density of states from given force constants (13 atoms): 3 s on 1 vCPU (Intel Xeon).", "phonopy, phonon dispersion from given force constants (13 atoms): 1 s on 1 vCPU (Intel Xeon).", "Together these used 17 vCPU-hours."]}}